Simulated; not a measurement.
{"formula": "YAuTe2", "space_group": "R3m", "property": "lattice thermal conductivity", "of": {"temperature_K": 300}, "method": {"name": "the phonons' Boltzmann equation with three-phonon, four-phonon and isotope scattering, and wave-like tunnelling between branches, on forces from r²SCAN+rVV10", "program": "The DFT code, phono3py 4.13 and FourPhonon 1.3, with our own scripts for the force constants", "known_error": "In our test of r²SCAN+rVV10 near 300 K on 14 crystals of layers or chains, and none of molecules, it was typically a factor of 1.4 from the measured value, and mostly too high."}, "notes": ["The crystal is taken as perfectly ordered, and any mixing of its elements on one kind of site, as in a solid solution, would usually lower the conductivity, and greatly if their masses differ widely.", "The conductivity is a mean over directions, for the perfect lattice as it is at 0 K, whether or not that survives to this temperature.", "The force constants were fitted to the forces in 150 randomly displaced supercells, with Born charges found by perturbation theory with r²SCAN.", "Across weak bonds the value is the least sure: in three layered crystals, other random supercells moved it by 11 to 24%, and the ratio of the best direction to the worst by up to 37%.", "The strongest bonds set the cubic forces' share, which says little of a loosely held atom.", "The carriers' medians are weighted by the heat that each mode carries, and that of the free path needn't be the product of the other two. These medians follow whichever modes still carry the heat, so more scattering can raise them.", "The carriers' speed along a direction is only its part that way, and the figures that name no direction are of the mean.", "Branches are counted from the lowest at each wavevector.", "The phonons' mesh has 3,249 wavevectors, and a listed mode's share of the heat is that of all its equivalent wavevectors together. The modes nearest Γ also stand for the longer waves that the mesh misses, so their shares, and those of the lowest frequencies, depend on the mesh. The four-phonon rates are sampled at random, so the lifetime and share of a mode that is scattered mostly that way can be far off.", "Tunnelling between branches is in the conductivity, and is left out of the shares of the heat and of the medians.", "An element's sites are numbered in the order in which the structure lists them.", "Wavevectors q are in the reciprocal axes of the conventional cell.", "The values leave out spin–orbit coupling.", "The remaining notes are on the crystal's structure and ground state.", "Without spin–orbit coupling, a narrow gap in r²SCAN+rVV10 of a compound of Sb, Te, Hg or Tl can be too wide as well as too narrow.", "With spin–orbit coupling a gap in r²SCAN+rVV10 is usually too narrow, so it needn't be nearer the real one than the gap without."], "caution": "Some of these results are doubtful; see the notes after them.", "structure": {"cell": {"a": 4.527, "c": 20.987}, "sites": [["Y", "3a", 0, 0, 0], ["Au", "3a", 0, 0, 0.4032], ["Te", "3a", 0, 0, 0.26], ["Te", "3a", 0, 0, 0.7781]], "relaxed_in": "r²SCAN+rVV10", "starting_structure": "a calculated one from the Alexandria database"}, "values": {"conductivity_W_per_m_K": 0.93, "conductivity_by_axis_W_per_m_K": {"a": 1.2, "b": 1.2, "c": 0.46}, "isotopically_pure_conductivity_W_per_m_K": 0.94, "conductivity_in_100_nm_grains_W_per_m_K": 0.62, "conductivity_by_axis_within_one_100_nm_grain_W_per_m_K": {"a": 0.82, "b": 0.82, "c": 0.23}, "frequency_below_which_heat_is_carried_in_100_nm_grains_cm-1": {"50%": 26, "90%": 78}, "percent_of_heat_by_the_lowest_three_branches_in_100_nm_grains": 88, "lattice_thermal_diffusivity_mm2_per_s": 0.72, "isochoric_heat_capacity_MJ_per_m3_K": 1.3, "heat_carriers": {"median_free_path_nm": 45, "median_speed_km_per_s": 1.4, "median_lifetime_ps": 22, "percent_of_heat_capacity_that_carries_half_the_heat": 0.47}, "heat_carriers_along_the_best_direction": {"median_speed_km_per_s": 1.1, "median_lifetime_ps": 18, "percent_of_heat_capacity_that_carries_half_the_heat": 0.36}, "heat_carriers_along_the_worst_direction": {"median_speed_km_per_s": 0.93, "median_lifetime_ps": 100, "percent_of_heat_capacity_that_carries_half_the_heat": 0.06}, "frequency_below_which_heat_is_carried_cm-1": {"50%": 19, "90%": 45}, "percent_of_heat_by_frequency_cm-1": {"0 to 10": 16, "10 to 20": 35, "20 to 30": 25, "30 to 40": 13, "40 to 50": 3, "50 to 60": 0, "60 to 70": 0, "70 to 80": 1, "80 to 90": 1, "90 to 100": 0, "over 100": 5}, "percent_of_heat_by_branch": {"1": 18, "2": 39, "3": 35, "4": 1, "5": 1, "6": 1, "7 to 12": 5}, "modes_that_carry_the_most_heat": [{"branch": 3, "at": "q = (1/19, 0, 1/3)", "equivalent_wavevectors": 6, "frequency_cm-1": 17, "speed_km_per_s": 2.8, "lifetime_ps": 47, "percent_of_heat": 4.3}, {"branch": 3, "at": "q = (1/19, 0, 0)", "equivalent_wavevectors": 6, "frequency_cm-1": 15, "speed_km_per_s": 3.4, "lifetime_ps": 30, "percent_of_heat": 4.0}, {"branch": 2, "at": "q = (1/19, 0, 0)", "equivalent_wavevectors": 6, "frequency_cm-1": 7, "speed_km_per_s": 1.6, "lifetime_ps": 140, "percent_of_heat": 4.0}, {"branch": 3, "at": "q = (0, 0, 1/3)", "equivalent_wavevectors": 2, "frequency_cm-1": 11, "speed_km_per_s": 1.9, "lifetime_ps": 190, "percent_of_heat": 3.8}, {"branch": 1, "at": "q = (1/19, 0, 0)", "equivalent_wavevectors": 6, "frequency_cm-1": 6, "speed_km_per_s": 1.3, "lifetime_ps": 140, "percent_of_heat": 2.7}, {"branch": 3, "at": "q = (0, 1/19, 1/3)", "equivalent_wavevectors": 6, "frequency_cm-1": 18, "speed_km_per_s": 2.9, "lifetime_ps": 26, "percent_of_heat": 2.6}, {"branch": 3, "at": "q = (1/19, 1/19, 1/3)", "equivalent_wavevectors": 12, "frequency_cm-1": 27, "speed_km_per_s": 2.8, "lifetime_ps": 16, "percent_of_heat": 2.4}, {"branch": 2, "at": "q = (1/19, 0, 1/3)", "equivalent_wavevectors": 6, "frequency_cm-1": 11, "speed_km_per_s": 1.5, "lifetime_ps": 91, "percent_of_heat": 2.3}], "heat_capacity_weighted_anharmonic_linewidth_percent_of_frequency": 6.6, "that_linewidth_without_four_phonon_scattering_percent": 3.8, "cubic_forces_at_classical_thermal_displacements_percent_of_harmonic": 24, "four_phonon_percent_of_heat_carrying_phonons_scattering": 28, "tunnelling_percent_of_conductivity": 7}, "ground_state": {"method": "r²SCAN+rVV10", "program": "dft", "energy_above_hull_meV_per_atom": 76, "magnetic_order": "none"}, "notes_on_the_results": {"notes": ["The conductivity would be 48% higher without four-phonon scattering, and 2% lower in the relaxation-time approximation.", "Our own correction for the longest sound waves, which phono3py's mesh samples poorly, gives 13% of the conductivity.", "The grains' walls are taken to scatter every phonon. The conductivity in grains includes 0.06 W/(m K) of tunnelling, which was calculated again with the walls' scattering added to the modes' widths. The values by axis within one grain include tunnelling.", "Tunnelling isn't calculated again for the mean values without four-phonon scattering and with one isotope of each element, but is held at 0.06 W/(m K).", "By the fitted force constants, the lowest optical mode at Γ is 70 cm⁻¹, moving the atoms mostly perpendicular to c, with 67% of its kinetic energy on Te (56% on Te1 and 11% on Te2) and 26% on Au; and the lowest mode of the waves that double the cell, at q = (0, 0, 3/2), is 18 cm⁻¹, moving the atoms mostly perpendicular to c, with 44% of its kinetic energy on Te (23% on Te2 and 21% on Te1), 39% on Au and 16% on Y. Under 40 cm⁻¹ the fit can be off by tens of cm⁻¹, and can hide a weak instability. A mode can be low because its atoms are heavy, so these shares needn't show which atom is held most loosely.", "At 300 K its phonons are strongly damped. Heat then also shifts their frequencies, which is left out, and can change the value by a third or more.", "A separate calculation of its harmonic spectrum, by frozen waves, found no imaginary mode at its own wavevectors.", "The remaining notes are on the crystal's structure and ground state.", "Another structure of this formula, one from Alexandria in space group Cm, lies 33 meV per atom below the crystal."]}, "run_times": {"this_property": ["Drawing of randomly displaced supercells: 1 s on 4 vCPUs (AMD EPYC).", "r²SCAN+rVV10 single point, 98 runs: from 6 s (28 atoms, 8 k-points) to 49 s (32 atoms, 18 k-points) on 16 vCPUs, summing to 25 min.", "r²SCAN+rVV10 single point, 56 runs: from 15 s (16 atoms, 2×2×2 k-mesh) to 37 s (24 atoms, 8 k-points) on 4 vCPUs (Intel Xeon), summing to 25 min.", "r²SCAN DFPT permittivity and Born charges with their ground state (4 atoms, 320 k-points, further k-points of its own for the field's response): 48 s on 16 vCPUs (Intel Xeon).", "phono3py and FourPhonon, phonon Boltzmann transport with three-phonon scattering and randomly sampled four-phonon processes, after a fit of force constants to given forces (4 atoms, 3,249 three-phonon q-points): 1.9 min on 16 vCPUs (Intel Xeon).", "Together these used 9.1 vCPU-hours."]}}